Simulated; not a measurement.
{"material": "amorphous Ge₄₇Ga₁₉Se₃₄", "nominal_atomic_percent": {"Ga": 19.0, "Ge": 47.0, "Se": 34.0}, "how_its_cells_were_made": "A learned potential (a NEP) cooled 6 melts of about 100 atoms (starting temperature 1200 K) at 0.7 K/ps, under 0.3 GPa, and another, PET-MAD, annealed them. VASP, in r²SCAN+rVV10 without spin, then relaxed each glass's atoms and volume at 0 K. The melts were cooled under a load, which was chosen to bring six trial glasses near their measured densities. So fast a quench leaves more disorder than a real glass has, and the composition may really crystallise or unmix.", "cell": "Number 4 of 6. One cell's values scatter about the glass's.", "atoms_in_the_cell": {"Ga": 20, "Ge": 48, "Se": 35}, "structure": {"method": "A learned potential's quench, last relaxed in r²SCAN+rVV10 by our DFT code.", "cubic_cell_side_angstrom": 13.624, "positions_angstrom": {"Ga": [[7.27, 2.13, 7.17], [1.3, 0.25, 5.31], [1.68, 6.52, 1.35], [11.16, 2.99, 3.04], [13.27, 6.84, 5.06], [2.85, 4.55, 10.61], [1.57, 3.96, 4.1], [4.64, 12.66, 5.74], [9.32, 9.62, 12.16], [0.76, 10.64, 4.97], [10.74, 0.81, 7.9], [7.37, 10.97, 0.51], [0.35, 9.97, 0.99], [1.11, 12.01, 13.58], [4.07, 9.77, 0.57], [4.4, 4.35, 1.22], [6.2, 10.49, 4.1], [12.44, 13.06, 2.73], [1.42, 1.97, 8.41], [7.51, 6.22, 6.61]], "Ge": [[13.07, 4.9, 12.03], [11.12, 7.71, 5.73], [3.83, 1.68, 12.17], [10.14, 3.9, 5.08], [7.42, 10.19, 7.83], [9.79, 8.33, 2.34], [10.34, 4.4, 1.26], [9.74, 11.65, 4.62], [1.76, 8.24, 7.93], [11.26, 3.41, 12.83], [3.99, 8.9, 11.84], [10.28, 4.7, 9.17], [10.49, 11.27, 10.8], [10.86, 3.18, 7.27], [9.43, 3.56, 11.2], [3.43, 11.31, 11.33], [13.21, 9.47, 8.56], [10.91, 8.62, 8.0], [7.21, 7.81, 8.48], [10.92, 12.27, 6.77], [4.97, 10.69, 7.16], [9.5, 7.08, 9.29], [5.92, 5.75, 11.64], [11.86, 6.93, 12.59], [10.99, 9.57, 4.09], [8.22, 1.31, 11.05], [9.31, 6.21, 4.95], [8.21, 5.39, 12.38], [9.82, 10.84, 8.43], [8.09, 5.23, 1.24], [3.3, 6.31, 8.82], [10.41, 0.04, 11.39], [13.34, 8.86, 12.55], [7.77, 7.03, 3.04], [4.64, 4.86, 7.2], [5.17, 7.49, 10.02], [5.93, 3.15, 4.22], [12.89, 10.45, 10.77], [11.52, 1.01, 13.44], [9.63, 7.28, 11.71], [13.23, 3.54, 7.78], [12.9, 10.64, 3.03], [11.28, 6.66, 1.31], [13.24, 11.43, 7.01], [3.4, 2.7, 7.03], [1.84, 5.47, 12.7], [7.09, 12.5, 11.33], [13.26, 6.29, 2.64]], "Se": [[1.71, 2.34, 10.76], [8.22, 2.3, 4.94], [3.0, 10.24, 8.46], [12.1, 0.86, 9.91], [13.46, 3.8, 2.48], [5.09, 3.57, 10.89], [12.75, 5.25, 9.54], [1.02, 12.18, 11.07], [10.43, 0.77, 2.01], [0.91, 5.0, 6.23], [8.16, 9.87, 5.48], [6.53, 3.32, 1.77], [5.61, 5.66, 5.11], [2.33, 8.83, 1.9], [1.58, 8.33, 5.45], [2.6, 12.14, 4.29], [6.19, 12.86, 3.97], [2.89, 2.06, 4.71], [0.12, 0.51, 0.78], [5.07, 1.01, 7.32], [8.36, 0.57, 8.61], [4.72, 9.13, 5.37], [6.9, 4.29, 8.18], [9.74, 10.36, 0.88], [7.05, 13.24, 0.07], [3.61, 12.15, 0.1], [2.69, 2.97, 0.36], [4.84, 6.41, 0.05], [6.14, 9.44, 1.87], [6.86, 9.94, 11.91], [3.18, 5.49, 3.05], [1.39, 13.27, 7.66], [4.87, 12.75, 10.16], [12.73, 0.81, 4.71], [1.71, 7.85, 11.47]]}}, "density": {"method": "The volume that VASP's r²SCAN+rVV10 gave after the learned potential's quench.", "known_error": "It was about 4% under the measured density in 32 chalcogenide glasses and films.", "g_per_cm3": 5.02}, "thermal_conductivity": {"method": "Calculated by the harmonic theory of Allen and Feldman, in r²SCAN+rVV10 without spin, by our plane-wave PAW DFT code. That relaxed the cell's atoms again at its volume, to 0.003 eV/Å, and found its force constants by perturbation theory, at 420 eV and Γ. They were interpolated to 4×4×4 wavevectors, with the long-ranged forces of the Born charges. A mode's diffusivity sums its couplings to the others by the heat flux, and we gave that sum's delta function a Gaussian's standard deviation of 0.52 meV, which is four spacings of the lower half of the modes. The modes have Bose–Einstein statistics, and the structure is frozen at every temperature. Anharmonicity, the long free paths of sound waves, any electrons' heat and a film's interfaces are left out.", "known_error": "It usually reads low, and it failed its check on changes. For about 35 chalcogenide glasses and films at room temperature, it gave a median of about 0.75 of the measured value, and 0.6 to 1.15 for eight in ten. Most bulk selenides read about 0.7, as did Ge₂Sb₂Te₅, the best-measured film, while one laboratory's films and two Te-rich glasses mostly read high. It followed the changes among bulk Ge–Ga–Se glasses, but among like tellurides it did worse than assuming none. Other temperatures are unchecked, and many such glasses soften or crystallise below 600 K.", "at_300_k_w_per_m_k": 0.279, "along_x_y_and_z_at_300_k_w_per_m_k": [0.305, 0.248, 0.284], "by_temperature_w_per_m_k": {"100 K": 0.232, "150 K": 0.258, "200 K": 0.27, "250 K": 0.276, "300 K": 0.279, "400 K": 0.282, "500 K": 0.284, "600 K": 0.285}}, "dielectric_response": {"method": "Perturbation theory in r²SCAN+rVV10 by our DFT code, on one shifted k-point, with the ions' part from the harmonic modes at Γ. One soft mode can dominate that part in a cell.", "known_error": "These weren't checked against measurements, and defect levels in a quenched cell's gap can inflate them. In 99 chalcogenide cells the electronic constant was a median 6% above that of a method in VASP, and the static one 9%. In this cell, the program warned that the k-points may be too few for this response.", "electronic_dielectric_constant": 13.8, "static_dielectric_constant": 18.7, "mean_born_charges_e": {"Ga": 2.23, "Ge": 0.65, "Se": -2.16}}, "run_times": ["r²SCAN+rVV10 relaxation, perturbation theory with a field and Allen–Feldman sums in our DFT code (103 atoms): 3,197 s on 16 vCPUs (AMD EPYC)."]}